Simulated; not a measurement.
{"formula": "Ba3CaB24", "space_group": "P4/mmm", "property": "optical response and colour of a metal", "method": {"name": "r²SCAN", "program": "dft", "known_error": "In our tests on 21 metals, its reflectance near 633 nm missed the measured one by 4 percentage points in the median, but by 19 to 28 in copper, TiN and AuAl₂, and in an earlier test by 38 in VN."}, "notes": ["The spectrum is that of independent particles, without local fields or spin–orbit coupling. The free electrons' damping isn't calculated, but taken as 0.1 eV. The transitions between bands are smeared by 0.1 eV, and their lifetimes, which would smooth peaks and dips, are left out.", "A reflectance is a flat surface's at normal incidence, and the colour is that of its mirror reflection in daylight. They and ε are means over polarisations. The film is free-standing and has that mean ε, and the sunlight is AM1.5G. The sphere is far smaller than the wavelength, and a value for a range is a mean over photon energy."], "caution": "Some of these results are doubtful; see the notes after them.", "structure": {"cell": {"a": 4.236, "c": 16.946}, "sites": [["Ba", "1a", 0, 0, 0], ["Ba", "2g", 0, 0, 0.2523], ["Ca", "1b", 0, 0, 0.5], ["B", "2h", 0.5, 0.5, 0.0519], ["B", "2h", 0.5, 0.5, 0.2001], ["B", "2h", 0.5, 0.5, 0.304], ["B", "2h", 0.5, 0.5, 0.4507], ["B", "8t", 0.2042, 0.5, 0.3784], ["B", "8t", 0.2051, 0.5, 0.126]], "relaxed_in": "r²SCAN", "starting_structure": "a guess, made by putting other elements into another crystal's structure, and relaxing or resizing it with learned potentials"}, "values": {"unscreened_plasma_energy_of_free_electrons_eV": null, "polarisation_of_plasmon_and_onset": "none, as they are those of the mean ε", "lowest_plasmon_eV": null, "interband_onset_eV": 1.91, "reflectance_percent": {"450 nm": 31, "550 nm": 32, "633 nm": 31, "650 nm": 31}, "permittivity_at_633_nm": {"ε1": 12, "ε2": 1.4}, "interband_ε2": {"0.5 eV": 0.01, "0.75 eV": 0.01, "1 eV": 0.03, "1.25 eV": 0.06, "1.5 eV": 0.13, "2 eV": 1.8, "3 eV": 5.7, "5 eV": 7.7}, "colour_CIELAB": {"L*": 63, "a*": -1, "b*": 1, "C*": 1}, "sunlight_absorbed_by_an_opaque_piece_percent": 71, "daylight_through_a_10_nm_film_percent": 56, "width_of_hyperbolic_range_eV": 0.0, "absorption_of_a_small_sphere_in_water_um2_per_um3": {"400 to 700 nm": 4.8, "700 to 1350 nm": 0.11}, "mean_interband_ε2_from_800_to_2500_nm": 0.04}, "ground_state": {"method": "r²SCAN", "program": "dft", "energy_above_hull_meV_per_atom": 4, "magnetic_order": "none"}, "notes_on_the_results": {"notes": ["In this method it is a semimetal, whose few free carriers depend on how the Fermi level is smeared. Their plasma energy comes out about 0.5 eV, which is too rough to count as a value, and the plasmon gets none either.", "Up to 8 eV, the mean ε₂ of the transitions between bands has local peaks of 11 at 4.0 eV and 8.1 at 5.2 eV. It first reaches 1 at 1.91 eV.", "The absorption of a small sphere of it in water has no strong, clear peak between 0.5 and 5 eV, but rises to 30 μm² per μm³ by 5 eV. The sphere's plasmon needs ε₁ near −3.5 and a small ε₂.", "The remaining notes are on the crystal's structure and ground state.", "The ground state's bands, in r²SCAN, touch or overlap only slightly, and that functional can close a real gap."]}, "run_times": {"this_property": ["r²SCAN single point with independent-particle optics (28 atoms, 200 k-points, 177 bands, k·p interpolation between the k-points): 36 s on 16 vCPUs (AMD EPYC)."]}}